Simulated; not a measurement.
{"material": "La on InP(001)", "family": "semiconductors under one contact", "design": {"semiconductor": "InP", "face": "(001)", "contact": "La"}, "name": "La on InP(001)", "semiconductor": "InP", "semiconductor_face": "(001)", "contact": "La", "contact_structure": "fcc", "contact_space_group": "Fm-3m", "spin": "none, so any magnetic order is left out", "terminating_element": null, "segregated_element": null, "method": "Periodic cells of alternating semiconductor and contact, each with two interfaces and its own orientation of the contact, which takes the strain. The learned potential PET-MAD chose each cell's endings and arrangement. Our DFT code then relaxed all but the semiconductor's middle in r²SCAN (PAW, 480 eV). A barrier joins r²SCAN's Fermi level to the bulk's HSE06 band edges through the electrostatic potential in that middle, with spin–orbit coupling in the valence edge. It and the interface energy are means of the cell's two interfaces. The interface energy is against the bulk semiconductor and the strained contact, whose strain energy is the learned potential's, at the chemical potentials given, which are in the middle of any range that is left free, and against the pure element for any added atoms. That with no reservoir has each cell at the potentials that favour it least, of those that the two crystals allow. A relaxation has settled once its forces are under 0.12 eV/Å and the next step promises under 0.03 eV, or once they are under 0.35 eV/Å and two steps have gained under 0.03 eV.", "check_against_measurements": {"summary": "The calculated electron barriers were compared with 84 published values, for cleanly laid metals and a few silicides on 16 semiconductors, and their difference between two semiconductors under one contact was 0.42 eV off (root mean square), or 0.38 eV without two partly finished cases. Diamond, SiC, GaN and ZnO were then set aside, as their barriers had been 0.6 to 1.2 eV off in separate checks of changing the contact, and on the other eleven it was 0.30 eV off, against 0.58 eV for predicting none, with barriers that were 0.16 eV too low on average, and nearly 0.4 eV on ZnS, ZnTe and CdTe. The difference between two contacts on one III–V crystal was worse than predicting none, and so was that between two nitrides or other such compounds on Si or Ge. On Ge, counting a later comparison, six of the seven contacts that were calculated under 0.35 eV measure 0.49 to 0.60. The ordered alloys, InAs, GaSb, AlSb, AlP, BP, BAs, BeTe, CdSe, the polar faces of CdS, compound contacts on any of these but Si and Ge, hole barriers, interface energies and the effect of changing the face are unchecked.", "properties": {"electron barrier": {"bar": "missed, with an error in a change of 0.42 eV, against a bar of 0.40 and 1.50 for predicting no change, once two partly finished cases are counted", "least_change_taken_as_resolved": "0.45 eV"}}, "failed": {"a barrier's change between two contacts on one III–V crystal": "an error in a change of 0.22 eV, against a bar of 0.40 and 0.17 for predicting no change", "a barrier's change between two nitrides or other such compounds on Si or Ge": "an error in a change of 0.36 eV, against a bar of 0.40 and 0.26 for predicting no change"}}, "notes": ["every interface is clean and at 0 K; the search lets the outer 3 to 4 Å of each crystal mix, which for a reactive metal can take up most or all of the contact, as that may be only 11 Å thick", "the search is short and can miss the lowest arrangement, and the barriers have no image lowering or band bending", "the k-mesh is shifted to leave out the zone's centre, so states at a band's very edge aren't sampled; a negative barrier means that the Fermi level lies in the band, and its size is rough", "VASP supplied the band edges' small steps from the k-mesh to the true extrema, and the spin–orbit shift"], "caution": "Some of these results are doubtful; see the notes after them.", "electron_barrier_eV": -0.06, "hole_barrier_eV": 1.39, "hse06_band_gap_eV": 1.34, "interface_energy_J_per_m2": -3.93, "interface_energy_with_no_reservoir_J_per_m2": -3.59, "values_are": "means over the cells", "cells_without_a_result": 0, "barrier_standard_error_eV": 0.25, "barrier_standard_error_is": "from the difference between a cell's two interfaces", "chemical_potentials_against_the_elements_eV": {"In": -0.38, "P": -0.38, "La": 0.0}, "cells": [{"contact_face": "(100)", "contact_strains_percent": [-0.1, -0.1], "area_angstrom2": 69.7, "formula": "In32La28P40", "electron_barrier_eV": -0.06, "hole_barrier_eV": 1.39, "interface_energy_J_per_m2": -3.93, "rough_electron_barriers_at_the_semiconductors_upper_and_lower_faces_from_the_field_in_its_middle_eV": [-0.31, 0.19], "k_mesh": [4, 4, 1], "largest_force_eV_per_angstrom": 0.111, "relaxation_settled": true, "thickest_mixed_layer_angstrom": 8.3, "contact_atoms": 28, "contact_atoms_over_3.6_angstrom_from_the_semiconductors": 0, "structure_from_the_learned_potential": {"lattice_angstrom": [[8.349, 0.0, 0.0], [0.0, 8.349, 0.0], [-2.766, 0.056, 39.395]], "species": ["P", "La", "La", "La", "La", "P", "La", "P", "P", "La", "La", "P", "La", "P", "La", "La", "In", "In", "In", "In", "P", "P", "P", "P", "In", "In", "In", "In", "P", "P", "P", "P", "In", "In", "In", "In", "P", "P", "P", "P", "In", "In", "In", "In", "P", "P", "P", "P", "In", "In", "In", "In", "P", "P", "P", "P", "In", "In", "In", "In", "P", "P", "P", "P", "In", "In", "In", "In", "P", "P", "P", "P", "In", "In", "In", "In", "La", "La", "P", "La", "La", "La", "P", "La", "La", "P", "La", "P", "P", "La", "La", "La", "La", "La", "P", "La", "La", "La", "La", "La"], "cartesian_positions_angstrom": [[4.189, 7.858, -19.117], [3.156, 1.736, -17.101], [4.617, 7.148, -16.238], [6.396, 3.857, -15.702], [7.769, 0.584, -15.726], [3.562, 4.382, -15.644], [1.112, 6.018, -15.411], [2.252, 0.241, -14.683], [6.639, 6.676, -14.165], [1.618, 2.926, -13.9], [4.706, 0.468, -13.034], [7.11, 2.308, -13.185], [4.717, 4.726, -12.844], [1.826, 5.638, -12.526], [0.273, 8.137, -12.031], [8.289, 4.13, -10.947], [2.606, 2.064, -10.726], [5.954, 6.487, -10.394], [5.564, 2.16, -10.308], [2.976, 6.215, -10.271], [2.068, -0.002, -9.088], [6.244, 4.262, -8.85], [2.138, 4.073, -8.943], [6.275, 0.157, -8.845], [4.15, 4.158, -7.31], [4.113, 8.362, -7.432], [0.041, 4.148, -7.355], [0.06, 8.349, -7.428], [4.163, 6.286, -5.926], [4.165, 2.056, -5.905], [0.01, 6.263, -5.943], [0.016, 2.06, -5.918], [6.262, 2.087, -4.428], [6.262, 6.262, -4.428], [2.087, 2.087, -4.428], [2.087, 6.262, -4.428], [6.262, 4.174, -2.952], [6.262, 0.0, -2.952], [2.087, 4.174, -2.952], [2.087, 0.0, -2.952], [0.0, 8.349, -1.476], [0.0, 4.174, -1.476], [4.174, 8.349, -1.476], [4.174, 4.174, -1.476], [0.0, 2.087, 0.0], [0.0, 6.262, 0.0], [4.174, 2.087, 0.0], [4.174, 6.262, 0.0], [2.087, 6.262, 1.476], [2.087, 2.087, 1.476], [6.262, 6.262, 1.476], [6.262, 2.087, 1.476], [2.087, 0.0, 2.952], [2.087, 4.174, 2.952], [6.262, 0.0, 2.952], [6.262, 4.174, 2.952], [4.174, 4.174, 4.428], [4.174, 8.349, 4.428], [0.0, 4.174, 4.428], [0.0, 0.0, 4.428], [4.229, 6.255, 5.91], [4.182, 2.094, 5.878], [-0.052, 6.255, 5.96], [-0.013, 2.088, 5.953], [6.206, 2.108, 7.391], [6.231, 6.243, 7.497], [2.135, 2.123, 7.353], [2.11, 6.243, 7.285], [2.27, 8.289, 8.805], [6.12, 8.388, 9.001], [2.194, 4.232, 8.871], [6.133, 4.113, 9.06], [0.119, 0.792, 9.761], [0.11, 3.761, 10.302], [4.0, 3.61, 10.669], [4.014, 0.4, 10.705], [6.32, 6.201, 11.359], [1.957, 6.201, 11.458], [-0.017, 8.14, 12.111], [6.439, 1.988, 12.016], [1.844, 1.991, 12.593], [4.098, 3.913, 14.443], [6.157, 5.898, 14.318], [4.106, 8.032, 14.281], [-0.076, 3.941, 15.086], [2.007, 5.932, 14.468], [8.168, 8.007, 14.872], [6.189, 1.83, 14.856], [2.136, 1.66, 15.633], [8.698, 1.604, 18.255], [4.88, 1.295, 17.406], [1.931, 6.891, 17.418], [5.91, 5.984, 17.292], [2.816, 3.677, 17.989], [-0.016, 4.569, 17.979], [6.088, 3.601, 20.284], [3.617, 1.531, 20.572], [6.847, -0.633, 20.279], [4.083, 6.252, 20.496], [0.806, 4.945, 20.78]]}, "structure_relaxed_in_r2scan": {"lattice_angstrom": [[8.349, 0.0, 0.0], [0.0, 8.349, 0.0], [-2.656, -0.553, 39.86]], "species": ["P", "La", "La", "La", "La", "P", "La", "P", "P", "La", "La", "P", "La", "P", "La", "La", "In", "In", "In", "In", "P", "P", "P", "P", "In", "In", "In", "In", "P", "P", "P", "P", "In", "In", "In", "In", "P", "P", "P", "P", "In", "In", "In", "In", "P", "P", "P", "P", "In", "In", "In", "In", "P", "P", "P", "P", "In", "In", "In", "In", "P", "P", "P", "P", "In", "In", "In", "In", "P", "P", "P", "P", "In", "In", "In", "In", "La", "La", "P", "La", "La", "La", "P", "La", "La", "P", "La", "P", "P", "La", "La", "La", "La", "La", "P", "La", "La", "La", "La", "La"], "cartesian_positions_angstrom": [[4.218, 8.309, -19.445], [3.251, 2.099, -17.314], [4.763, 7.588, -16.554], [6.386, 4.11, -15.731], [8.288, 0.967, -16.165], [3.657, 4.828, -15.917], [1.098, 6.079, -15.569], [2.565, 0.225, -14.802], [6.833, 7.285, -14.49], [2.343, 2.996, -13.902], [5.218, 1.278, -13.413], [7.861, 2.528, -13.728], [4.438, 6.093, -13.235], [1.621, 5.678, -12.596], [0.29, 8.264, -12.258], [8.19, 3.936, -11.135], [2.714, 1.977, -10.65], [5.928, 6.317, -10.348], [5.756, 1.858, -10.306], [2.894, 6.157, -10.247], [2.029, -0.036, -9.04], [6.257, 4.079, -8.863], [2.092, 4.03, -8.962], [6.164, -0.09, -8.704], [4.15, 4.09, -7.387], [4.029, 8.282, -7.361], [0.014, 4.128, -7.368], [0.004, 8.312, -7.432], [4.151, 6.187, -5.895], [4.153, 2.029, -5.889], [0.013, 6.238, -5.914], [0.011, 2.036, -5.904], [6.262, 2.087, -4.428], [6.262, 6.262, -4.428], [2.087, 2.087, -4.428], [2.087, 6.262, -4.428], [6.262, 4.174, -2.952], [6.262, 0.0, -2.952], [2.087, 4.174, -2.952], [2.087, 0.0, -2.952], [0.0, 8.349, -1.476], [0.0, 4.174, -1.476], [4.174, 8.349, -1.476], [4.174, 4.174, -1.476], [0.0, 2.087, 0.0], [0.0, 6.262, 0.0], [4.174, 2.087, 0.0], [4.174, 6.262, 0.0], [2.087, 6.262, 1.476], [2.087, 2.087, 1.476], [6.262, 6.262, 1.476], [6.262, 2.087, 1.476], [2.087, 0.0, 2.952], [2.087, 4.174, 2.952], [6.262, 0.0, 2.952], [6.262, 4.174, 2.952], [4.174, 4.174, 4.428], [4.174, 8.349, 4.428], [0.0, 4.174, 4.428], [0.0, 0.0, 4.428], [4.226, 6.258, 5.897], [4.192, 2.095, 5.868], [-0.037, 6.257, 5.939], [-0.018, 2.088, 5.947], [6.202, 2.109, 7.421], [6.246, 6.242, 7.489], [2.142, 2.124, 7.348], [2.113, 6.254, 7.303], [2.249, 8.321, 8.798], [6.132, 8.376, 8.987], [2.18, 4.225, 8.837], [6.135, 4.125, 9.058], [0.114, 0.817, 9.811], [0.118, 3.804, 10.3], [3.956, 3.632, 10.641], [3.975, 0.463, 10.685], [6.317, 6.276, 11.38], [1.913, 6.23, 11.634], [-0.056, 8.206, 12.193], [6.41, 2.032, 12.056], [1.81, 1.969, 12.751], [3.968, 3.983, 14.453], [6.044, 6.0, 14.358], [4.0, 8.142, 14.219], [-0.179, 4.031, 15.232], [1.876, 6.054, 14.585], [8.044, 8.086, 14.997], [6.095, 1.935, 14.841], [2.054, 1.78, 15.813], [8.791, 1.62, 18.468], [4.928, 1.444, 17.383], [1.985, 6.864, 17.518], [5.709, 5.971, 17.278], [2.796, 3.675, 18.208], [-0.106, 4.676, 18.207], [6.091, 3.505, 20.351], [3.803, 1.216, 20.64], [7.106, -1.064, 19.9], [4.141, 5.938, 20.706], [0.843, 4.842, 21.007]]}}], "notes_on_the_results": {"notes": ["in cell 1 the two interfaces together are rich in the semiconductor's anions, as the search could choose among a face's endings and add atoms; a real contact with fewer to draw on could have another barrier", "in cell 1 none of the contact's atoms is clear of the semiconductor's, so the Fermi level is the reacted layer's, which needn't be a metal", "at electron barriers under 0.09 eV the Fermi level is inside r²SCAN's own conduction band, whose electrons may hold the barrier up", "in its cell the two crystals have mixed, so the interface isn't abrupt: the barrier there is that of the mixed layer found, and not of the contact's own crystal and face, and the interface energy includes the heat of that reaction, as far as this thin cell and short search let it go", "the search could add or remove atoms at the chemical potentials given, as if from a reservoir, and the interface energy includes what that gained; had the two crystals been their only source, with pure elements left over, the same cells would give −3.59 J/m², or less if those elements reacted in turn", "in cell 1 the thin contact has sheared, changed its structure or lost its order, as most atoms in its middle have left its crystal's sites, and the interface energy includes what that gained"]}, "run_times": ["structure search with the learned potential PET-MAD (100 atoms): 521 s on 16 vCPUs (AMD EPYC).", "r²SCAN relaxation in our DFT code (100 atoms): 520 s on 16 vCPUs (Intel Xeon).", "r²SCAN single point in our DFT code (100 atoms): 867 s on 16 vCPUs (Intel Xeon)."]}